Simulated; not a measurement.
{"formula": "Cs3(SeO4)2", "space_group": "C2", "property": "refractive index and optical absorption", "method": {"name": "r²SCAN by independent particles, moved to HSE06's gap, without excitons, local fields, phonons or spin–orbit coupling", "program": "dft", "known_error": "We have no test on magnets, and in our tests on 54 other crystals with direct gaps over 1.2 eV, it missed the refractive index measured below the gap by 3% on average."}, "notes": ["In a magnet one shift for all transitions is crude, and those within an ion's own shell, which colour many such crystals, are missing. Local fields, which are strong in a molecule or a molecular ion, would lower the index most along its bonds, and can halve the birefringence.", "The onsets share the error of HSE06's gap. We have no test on such magnets, and in our tests on 44 magnetic insulators of 3d metals HSE06 missed the measured gap by 0.7 eV on average.", "Coordinates of k are in the reciprocal axes of the conventional cell.", "The remaining notes are on the crystal's structure and ground state.", "Where the moments lie on non-metals, the gap in r²SCAN can be far narrower than a hybrid functional's.", "r²SCAN can choose the wrong magnetic order, or give one to a crystal that really has none."], "caution": "The crystal's structure or ground state is in some doubt; see the notes after the results.", "structure": {"cell": {"a": 11.212, "b": 6.464, "c": 8.25, "beta": 114.78}, "sites": [["Cs", "2a", 0, 0, 0], ["Cs", "4c", 0.2188, 0.9872, 0.6299], ["Se", "4c", 0.0986, 0.4901, 0.7576], ["O", "4c", 0.0102, 0.7013, 0.7105], ["O", "4c", -0.0022, 0.2886, 0.3584], ["O", "4c", 0.146, 0.4173, 0.9654], ["O", "4c", 0.2224, 0.5076, 0.7023]], "relaxed_in": "r²SCAN", "starting_structure": "a calculated one from the Materials Project"}, "values": {"refractive_index_at_long_wavelengths": 1.79, "electronic_permittivity": 3.2, "refractive_index_at_589_nm": 2.52, "refractive_index_at_589_nm_by_polarisation": {"at 4° from a": 1.69, "along b": 1.73, "nearly perpendicular to the ab plane": 3.64}, "birefringence_at_long_wavelengths": 0.394, "birefringence_at_589_nm": 1.956, "abbe_number": null, "onset_of_direct_absorption_at_1_per_μm_eV": 2.17, "onset_above_band_gap_eV": 0.0, "onset_of_direct_absorption_at_10_per_μm_eV": 2.17, "direct_absorption_at_589_nm_per_μm": 0, "efficiency_of_an_ideal_solar_cell_0.5_μm_thick_by_direct_absorption_percent": 14.9}, "ground_state": {"method": "r²SCAN", "program": "dft", "energy_above_hull_meV_per_atom": 72, "magnetic_order": "ferromagnetic", "kind_of_order_is_decided_in_this_method": false}, "notes_on_the_results": {"notes": ["Every transition is moved up by 1.00 eV, which makes the least direct gap 2.17 eV, as in HSE06. That is also its band gap, to within 0.02 eV.", "The transition across r²SCAN's least direct gap, at the zone-boundary point k = (0, 0, 0.5), is weak: its Kane energy 2|p|²/m is 0.11 eV, as a mean over polarisations. No transition at that point up to 3.0 eV higher has a mean Kane energy of 1 eV. But absorption is strong just above that gap, so the transition across the least direct gap doesn't describe the edge.", "Some polarisation reaches 1 per μm at 2.17 eV, and at 2.29 eV all of them do, a spread of 0.12 eV. The first polarisation lies perpendicular to the ab plane and the last at 6° from a, 84° apart.", "Up to 9 eV, the mean ε₂, smoothed by 0.1 eV, has peaks of 5.3 at 2.3 eV, 0.88 at 3.5 eV, 0.79 at 4.0 eV and 2.9 at 8.1 eV.", "The mean index doesn't rise from 656 nm to 486, where it is 2.07 and 1.10, so it has no Abbe number.", "Sunlight (AM1.5G) offers 11.3 mA/cm² above the band gap of 2.16 eV, of which a film 500 nm thick on a mirror, with no reflection at its front, absorbs 8.7. With only the radiative loss of a perfect absorber with that gap, a film's efficiency would be 14.9%.", "The remaining notes are on the crystal's structure and ground state.", "The crystal's relaxation moved far from the starting structure.", "Another structure of this formula, one from the Materials Project in space group C2/m, lies 7 meV per atom below the crystal.", "The magnetic order is undecided, since the lowest states are too close to rank with confidence."]}, "run_times": {"this_property": ["HSE06 single point with band energies (13 atoms, 30 k-points, bands at 5 k-points, spin-polarised): 2.3 min on 16 vCPUs (Intel Xeon).", "r²SCAN single point with independent-particle optics (13 atoms, 180 k-points, 106 bands, k·p interpolation between the k-points, spin-polarised): 66 s on 16 vCPUs (Intel Xeon).", "r²SCAN single point with independent-particle optics (13 atoms, 180 k-points, 1 k-point for the optics, 19 empty bands, spin-polarised): 58 s on 16 vCPUs (Intel Xeon).", "Together these used 70 vCPU-minutes."]}}